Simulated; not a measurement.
{"formula": "Sc5Sb4Se", "space_group": "Immm", "property": "optical response and colour of a metal", "method": {"name": "r²SCAN", "program": "dft", "known_error": "In our tests on 21 metals, its reflectance near 633 nm missed the measured one by 4 percentage points in the median, but by 19 to 28 in copper, TiN and AuAl₂, and in an earlier test by 38 in VN."}, "notes": ["The spectrum is that of independent particles, without local fields or spin–orbit coupling. The free electrons' damping isn't calculated, but taken as 0.1 eV. The transitions between bands are smeared by 0.1 eV, and their lifetimes, which would smooth peaks and dips, are left out.", "A reflectance is a flat surface's at normal incidence, and the colour is that of its mirror reflection in daylight. They and ε are means over polarisations. The film is free-standing and has that mean ε, and the sunlight is AM1.5G. The sphere is far smaller than the wavelength, and a value for a range is a mean over photon energy.", "The lowest plasmon is taken as the first energy at which ε₁ rises through zero with an ε₂ under 2, or under 5 if that zero is sharp. The strongest peak of energy loss can lie far higher. Over 8 eV ε₁ often grazes zero, so the plasmon can be many eV wide, and another zero could have counted. Its energy hasn't been tested against measurement."], "values": {"unscreened_plasma_energy_of_free_electrons_eV": 3.05, "least_unscreened_plasma_energy_over_polarisations_eV": 2.78, "polarisation_of_plasmon_and_onset": "along a", "lowest_plasmon_eV": 16.12, "interband_onset_eV": null, "reflectance_percent": {"450 nm": 42, "550 nm": 43, "633 nm": 41, "650 nm": 41}, "permittivity_at_633_nm": {"ε1": 8.9, "ε2": 13}, "interband_ε2": {"0.5 eV": 6.8, "0.75 eV": 8.4, "1 eV": 11, "1.25 eV": 11, "1.5 eV": 11, "2 eV": 13, "3 eV": 13, "5 eV": 7.0}, "colour_CIELAB": {"L*": 71, "a*": -1, "b*": 0, "C*": 1}, "sunlight_absorbed_by_an_opaque_piece_percent": 58, "daylight_through_a_10_nm_film_percent": 31, "width_of_hyperbolic_range_eV": 0.0, "absorption_of_a_small_sphere_in_water_um2_per_um3": {"400 to 700 nm": 13, "700 to 1350 nm": 5.8}, "mean_interband_ε2_from_800_to_2500_nm": 9.9}, "structure": {"cell": {"a": 4.092, "b": 5.813, "c": 20.551}, "sites": [["Sc", "2a", 0, 0, 0], ["Sc", "4i", 0, 0, 0.201], ["Sc", "4i", 0, 0, 0.4043], ["Sb", "4j", 0.5, 0, 0.0994], ["Sb", "4j", 0.5, 0, 0.303], ["Se", "2d", 0.5, 0, 0.5]], "relaxed_in": "r²SCAN", "starting_structure": "a calculated one from the Alexandria database"}, "ground_state": {"method": "r²SCAN", "program": "dft", "energy_above_hull_meV_per_atom": 10, "magnetic_order": "none"}, "notes_on_the_results": {"notes": ["The free electrons' plasma energy is 3.05 eV (3.2 along a, 3.2 along b and 2.8 along c). The plasmon is given for light polarised along a, where the crystal conducts best. That polarisation's ε₁ first rises through zero at 0.73 eV, but with an ε₂ of 11 that is too damped to count as a plasmon. The lowest zero that is sharp, or has little loss, is the plasmon at 16.12 eV.", "Up to 8 eV, the mean ε₂ of the transitions between bands has a local peak of 14 at 2.3 eV. For light polarised along a, the ε₂ of the transitions between bands is already over 1 at 0.3 eV, the lowest energy that is looked at, so no onset is given. A clear window, in which it stays under 1 just above the plasmon, is looked for only where the plasmon lies under 5 eV.", "Between 0.5 and 5 eV, a small sphere of it in water absorbs with its most prominent peak at 0.68 eV, where its cross-section for each volume is 6.7 μm² per μm³ and ε is −2.4 + 11i for the polarisation that absorbs most. By 5 eV that cross-section has risen further, to 64. The sphere's plasmon needs ε₁ near −3.5 and a small ε₂.", "From 4.95 eV to 5.69 eV, ε₁ is negative for one polarisation and positive for another, and that is the widest of several such stretches. But to count as hyperbolic it has to be larger in size than ε₂ in both, and no such range is 0.05 eV wide. Within that stretch it comes nearest at 5.52 eV, where ε is −0.63 + 7.2i along a, −0.19 + 7.1i along b and 0.57 + 6.8i along c."]}, "run_times": {"this_property": ["r²SCAN single point with independent-particle optics (10 atoms, 288 k-points, 94 empty bands): 56 min on 4 vCPUs (AMD EPYC)."]}}